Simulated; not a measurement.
{"film": "amorphous Ga–Zn oxide (Ga:Zn = 5:1)", "defect": "two H in an oxygen vacancy", "series": "Pairs of H in oxygen vacancies in amorphous Ga–Zn oxide (Ga:Zn = 5:1), from site to site", "method": "Plane-wave PAW DFT in our DFT code, at the one k-point (¼, ¼, ¼) and at the film's own fixed lattice. r²SCAN found the structures, with the middle of a smooth cutoff at 330 eV in the searches and then at 540 eV. HSE06, DD-PBE0 and HISS are single points at those structures, at 510 eV. DD-PBE0 has 1/ε∞ = 0.309 of exact exchange, by the film's calculated ε∞, and HISS is a double range-separated hybrid. An even number of electrons was relaxed without spin, and then tested for a lower magnetic state in r²SCAN, but in the hybrids only at saddles with a narrow gap. \"HSE06, relaxed\" is no single point, but has each structure converged again in HSE06. At each charge DFT relaxed starting structures about the site, and for a full shell that stayed there a learned potential proposed more. The lowest form at the site was taken, which needn't be the lowest in the cell. Where hops were searched, it then settled, step by step, into any lower minimum that it reaches with its electrons kept, either over less than 0.2 eV or, if that minimum is no hop away, by a way no higher than its lowest hop. Values are for the settled form unless they say otherwise. At charge 0 only forms with both H on metals were searched, and others may lie lower. At +2, which was searched less widely, the pair is H₂, or one H on metal with a hydroxyl near it. A formation energy has the Fermi level at the conduction edge, counts O from ½O₂ and H from ½H₂ at rest, and has Kumagai and Oba's correction for a charge's images. A level (q/q′) is the Fermi level at which those charges tie. Levels are counted from the same method's conduction edge in the perfect cell, with its atoms at rest, so a negative one is in the gap and a positive one in the band. That edge is at Γ, from a 2×2×2 mesh. Electrons that spread over more than a quarter of the atoms are the band's, and give no value. Atoms' shares and charges, lengths and harmonic wavenumbers are r²SCAN's. A free energy adds the ideal gas and three modes for each atom that comes or goes, and no other change in the film's vibrations or edges. To see whether the glass itself had relaxed, each full shell's form was undone, with any missing O put back in the best of up to 25 holes. A form one hop away wasn't, and may include such a gain. It's the end of one of the lowest few hops, and others may end lower. In, Ga and Zn count as bonded to O within 2.65, 2.35 and 2.5 Å, and to H within 2.45, 2.2 and 2.25. A bond to O is broken or made if it passes that by 0.15 Å on both sides. Coordinates are in Å from the O, the vacant site, the H or the middle of two H.", "film's_making": "The film is modelled by 8 cubic, periodic and stoichiometric cells of 174 atoms, with no surface and no hydrogen of their own. A learned potential cooled each from a melt, at 10 K/ps from 1,900 to 700 K, at no pressure. r²SCAN relaxed the cells to zero pressure, though a cube keeps a shear stress of about 1 GPa, and aged them: it put a vacancy (neutral, and +2) or a proton at each O, or a hydride beside each metal atom, relaxed, undid that and relaxed again, and kept any form that was over 0.04 eV lower with no O–O or metal–metal bond. A wider search can still find lower ones. A sputtered or ALD film isn't made so, and its structure may differ.", "known_errors": "At 34 sites r²SCAN's search was repeated with twice the effort and another seed. Of their 60 forms, 49 kept their energy within 0.05 eV. Seven came out lower, by up to 0.4 eV (about 30% of r²SCAN's gap), and four higher, by up to 0.75. Forms in five compositions were relaxed again in cells eight times as large, in r²SCAN at the lower cutoff and with no new search. Some bare vacancies then gave their electrons to the band, and fell by 0.4 to 1.5 eV (30% of r²SCAN's gap or more), so the small cell can hold forms that a film wouldn't. They were all three neutral ones whose filled level lay within 0.3 eV of the conduction edge, three of 13 from there to 0.7, and seven of nine at +1 within 0.6, but none of 13 deeper forms. With electrons kept at the defect, 39 levels moved by 0.05 eV (root mean square; 4% of that gap), and 81 formation energies by 0.06, but 20 others, in which more than five atoms move over 0.5 Å, by 0.18 (15%). At the same structures, 16 r²SCAN levels differed in VASP by 0.04 eV, and 40 formation energies by 0.07 (root mean squares; 3 and 5% of the gap). From each method's conduction edge, 29 levels lay on average 0.57 eV higher in r²SCAN than in the RPA with G₀W₀'s edge, and 0.40 higher in HSE06 (19 and 14% of G₀W₀'s gap). DD-PBE0's and HISS's differed from the RPA's by 2 and 5% of it (root mean squares), though their gaps are 17% wider.", "lab_check": "We found no measured thermodynamic level or formation energy of this defect in an amorphous film, so those and their trends with composition are unchecked. HSE06's gap of amorphous InGaZnO₄ is 21% under measured ones, and DD-PBE0's and HISS's are 8 to 9% over.", "cell": {"atoms": "Ga60 Zn12 O102", "side_Å": 12.77, "film's_density_g/cm³": 5.2}, "site": "cell 1, site 151 (Ga2Zn2), an O that was chosen at random, apart from its cell's others", "that_O_in_the_perfect_film": {"its_metals_(and_how_many_O_each_has)": "Ga at 1.90 Å (5 O), Ga at 1.92 Å (5 O), Zn at 2.01 Å (4 O), Zn at 2.12 Å (5 O)", "Bader_charge_e": -1.32, "electron's_potential_energy_over_the_mean_at_O_eV": -0.09}, "cell's_gap_eV": {"r²SCAN": 2.16, "HSE06": 3.38, "DD-PBE0": 4.69, "HISS": 4.34, "HSE06, relaxed": 3.43}, "calculated_static_permittivity_in_the_correction": 11.0, "charges": [{"charge": "+2", "starting_structures": "31, of which 1 went to another place or bonding", "hydrogen_is": "one H on metal and a hydroxyl", "hydrogen": [{"nearest_O_Å": 2.509, "its_metals": "Ga at 1.57 Å (3 O), Zn at 2.11 Å (4 O)", "other_H_Å": 2.523, "Bader_charge_e": -0.42}, {"nearest_O_Å": 0.996, "next_O_Å": 1.74, "between_those_O_Å": 2.72, "nearest_O's_metals": "Ga at 1.90 Å (4 O), Ga at 1.93 Å (5 O)", "other_H_Å": 2.523, "Bader_charge_e": 0.65}], "from_the_chosen_site_Å": 1.57, "film's_change": {"furthest_move": "Zn by 1.87 Å", "move_over_0.5_Å": "2 Zn and 3 O", "bonds_broken": "3 Ga–O and 2 Zn–O", "bonds_made": "1 Zn–O"}, "atoms_within_3.5_Å_xyz": "H -0.71 0.43 -0.95; H 0.71 -0.43 0.95; O 0.37 -0.11 1.84; O 1.58 -1.01 -0.43; Ga -2.24 0.18 -1.19; Zn 2.04 0.58 -1.51; O 1.38 2.14 -0.57; O -1.44 2.12 0.75; Zn -0.45 2.51 -0.87; Ga -0.66 1.44 2.21; Ga 1.20 -2.33 -1.63; O -2.59 -1.65 -0.94; Ga -0.64 -1.28 2.99; O -0.04 -3.30 -0.36; O -1.76 -2.21 1.85; Ga -1.78 -2.94 0.17", "H's_wavenumbers_cm⁻¹": [3101, 1858, 1108, 845, 802, 640], "formation_energy_eV": {"r²SCAN": 3.87, "HSE06": 4.22, "DD-PBE0": 5.35, "HISS": 5.17, "HSE06, relaxed": 4.25}, "of_which_the_images'_correction_in_r²SCAN_eV": 0.52, "to_add_for_a_free_energy_eV": {"for its O, against 0.2 bar of O₂": {"100 °C": -0.4}, "for its H, against 0.05 bar of H₂": {"100 °C": 0.75}, "note": "Those two gases can't be in equilibrium together. In H₂, water sets a far lower potential for O, which wasn't calculated."}}, {"charge": "+1", "starting_structures": "2, of which 1 gave electrons to the conduction band", "hydrogen_is": "two H on metals", "hydrogen": [{"nearest_O_Å": 2.468, "its_metals": "Ga at 1.57 Å (3 O), Zn at 1.96 Å (3 O)", "other_H_Å": 2.123, "Bader_charge_e": -0.42}, {"nearest_O_Å": 2.264, "its_metals": "Zn at 1.64 Å (3 O)", "other_H_Å": 2.123, "Bader_charge_e": -0.18}], "from_the_chosen_site_Å": 0.58, "film's_change": {"furthest_move": "O by 0.72 Å", "move_over_0.5_Å": "2 O", "bonds_broken": "3 Ga–O"}, "formation_energy_eV": {"r²SCAN": 6.2, "HSE06": 6.6, "DD-PBE0": 7.22, "HISS": 7.17, "HSE06, relaxed": 6.57}, "of_which_the_images'_correction_in_r²SCAN_eV": 0.13}, {"charge": "0", "starting_structures": "39", "hydrogen_is": "two H on metals", "hydrogen": [{"nearest_O_Å": 2.444, "its_metals": "Ga at 1.55 Å (3 O), Zn at 1.98 Å (3 O)", "other_H_Å": 2.292, "Bader_charge_e": -0.43}, {"nearest_O_Å": 2.448, "its_metals": "Ga at 1.68 Å (4 O), Zn at 1.79 Å (3 O)", "other_H_Å": 2.292, "Bader_charge_e": -0.49}], "from_the_chosen_site_Å": 0.53, "film's_change": {"furthest_move": "O by 0.81 Å", "move_over_0.5_Å": "1 O", "bonds_broken": "2 Ga–O"}, "H's_wavenumbers_cm⁻¹": [1969, 1629, 925, 758, 687, 617], "formation_energy_eV": {"r²SCAN": 4.34, "HSE06": 4.21, "DD-PBE0": 4.21, "HISS": 4.28, "HSE06, relaxed": 4.21}, "to_add_for_a_free_energy_eV": {"for its O, against 0.2 bar of O₂": {"100 °C": -0.4}, "for its H, against 0.05 bar of H₂": {"100 °C": 0.64, "250 °C": 0.88}, "note": "Those two gases can't be in equilibrium together. In H₂, water sets a far lower potential for O, which wasn't calculated."}}], "level_(+2/0)_from_the_conduction_edge_eV": {"r²SCAN": 0.23, "HSE06": -0.01, "DD-PBE0": -0.57, "HISS": -0.45, "HSE06, relaxed": -0.02}, "stable_charge_at_the_conduction_edge,_before_any_hop": {"r²SCAN": "+2", "HSE06": "0", "DD-PBE0": "0", "HISS": "0", "HSE06, relaxed": "0"}, "those_methods_agree_on_it": false, "formation_energy_of_this_site's_vacancy_with_no_H,_before_any_settling_elsewhere,_by_charge_eV": {"+2": {"r²SCAN": 5.2, "HSE06": 5.59, "DD-PBE0": 6.8, "HISS": 6.73, "HSE06, relaxed": 5.62}, "0": {"r²SCAN": 4.11, "HSE06": 3.89, "DD-PBE0": 3.99, "HISS": 4.15, "HSE06, relaxed": 3.89}}, "energy_of_filling_it_from_H₂,_for_each_H,_with_electrons_at_the_conduction_edge_eV": {"from charge 0 to 0": {"r²SCAN": 0.12, "HSE06": 0.16, "DD-PBE0": 0.11, "HISS": 0.06, "HSE06, relaxed": 0.16}, "from charge +2 to 0": {"r²SCAN": -0.43, "HSE06": -0.69, "DD-PBE0": -1.3, "HISS": -1.23, "HSE06, relaxed": -0.71}}, "repeats": [{"method": "Exact exchange with RPA correlation in our DFT code, on r²SCAN's orbitals, with a screening cutoff of 200 eV and at the same k-point and structures. The program warns of so coarse a mesh, but in one InGaZnO₄ cell a 2×2×2 one moved a level and two barriers by under 0.01 eV (about 1% of a barrier). The gap and the edge are G₀W₀'s, on r²SCAN, with a 2×2×2 mesh and a screening cutoff of 100 eV, and the images' correction is r²SCAN's.", "cell's_gap_eV": 4.15, "level_(+2/0)_from_the_conduction_edge_eV": -0.51}], "note_on_the_runs": "A run of rough relaxations has up to four, with the time of all and the steps of the longest.", "run_times": ["rough r²SCAN relaxations of a search, in our DFT code, 29 runs (174 to 175 atoms): 63 to 3,062 s each on 4 vCPUs (AMD EPYC, Intel Xeon).", "relaxations with a learned potential, and not DFT, 2 runs (175 atoms): 5 s each on one shared H100.", "r²SCAN relaxation and single point, in our DFT code, 4 runs (174 to 175 atoms): 163 to 587 s each on 8 vCPUs (AMD EPYC, Intel Xeon).", "single points in HSE06, DD-PBE0, HISS, with the search for lower states, in our DFT code, 4 runs (174 to 175 atoms): 40 to 141 s each on one H100.", "HSE06 relaxation and single point, in our DFT code, 4 runs (174 to 175 atoms): 22 to 65 s each on one H100.", "r²SCAN force constants by finite differences, in our DFT code, 3 runs (174 to 175 atoms): 147 to 425 s each on 8 vCPUs (AMD EPYC).", "the molecule O₂ in each method, in our DFT code (2 atoms): 44 s on one H200.", "the molecule H₂ in each method, in our DFT code (2 atoms): 41 s on one H200.", "single point with r²SCAN, then GW, in our DFT code (174 atoms): 41 s on one H100.", "single point with r²SCAN, then the RPA, in our DFT code, 2 runs (175 atoms): 84 to 85 s each on one H100.", "single points in r²SCAN, HSE06, DD-PBE0, HISS, with the search for lower states, in our DFT code (174 atoms): 123 s on one H100.", "single points in HSE06, with the search for lower states, in our DFT code (174 atoms): 44 s on one H100."]}